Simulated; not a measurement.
{"material": "P4/mmm TiAl(110) on C2/m Ni₃Sn₄(001)", "family": "joints between two conductors", "design": {"substrate": "Ni3Sn4", "film": "TiAl", "fit": 1}, "method": "One abrupt interface between two stoichiometric slabs in vacuum, at 0 K, with the film strained to the substrate. Indices are on the axes of each space group's standard setting. Each crystal was relaxed beforehand in r²SCAN+rVV10 in VASP. The learned potential PET-MAD ranked its faces and endings, and with D3 chose the arrangement, and but for magnetic metals and some other magnets set the film's thinning and inner displacements and each slab's far face, which DFT holds as they are. r²SCAN+rVV10 in our DFT code (PAW, 480 eV, dipole correction) relaxed up to 6 Å on each side of the interface, and the same atoms of each slab alone, for up to three pairs of endings. The values are those of the pair with the highest work of separation less the cost of its two cuts, which is the potential's less what the bare slabs gain in DFT.", "check_against_measurements": {"summary": "The works were compared with published values for 30 pairs. The 6 pairs of solid elements, whose values rest on estimated surface energies, were 0.27 J/m² off (root mean square), but the 24 of a metal on a carbide, nitride or boride, mostly measured as liquid drops and then raised by 28% (the median by which the solid metals' calculated surface energies exceed their liquids' measured surface tensions), were 1.3 J/m² too high on average, and their differences hardly beat predicting none (1.15 against 1.26 J/m²). The work functions of 41 faces, nearly all of elements, were 0.31 eV off, and 0.11 eV too low on average. Works between other compounds, and the distance, are unchecked. About a fifth of the library was added after this comparison: most of its magnets, ordered alloys and semimetals, every crystal of over 24 atoms, and those with Pr, Nd or a noble gas.", "properties": {"work of separation": {"bar": "missed, with an error in a change of 1.18 J/m², against a bar of 0.45 and 1.44 for predicting no change", "least_change_taken_as_resolved": "1.45 J/m²"}, "contact potential": {"bar": "missed, with an error in a change of 0.41 eV, against a bar of 0.30 and 0.82 for predicting no change", "least_change_taken_as_resolved": "0.45 eV"}}}, "warnings": ["Nothing tests how far the two crystals would react in time, or whether this interface could be grown. Other faces, endings or oxygen contents can give very different values."], "substrate": {"formula": "Ni3Sn4", "space_group": "C2/m", "lattice_lengths_A": [12.135, 4.041, 5.201], "face": "(001)", "cells_in_the_ending": 1, "outer_planes_before_relaxing": "NiSn, Sn at 0.7 Å, Ni at 1.7 Å, Sn at 2.6 Å", "on_the_relaxed_bare_face": "each element's outermost atom lies at a depth of 0.0 Å for Sn and 0.1 Å for Ni", "bare_work_function_eV": 4.42}, "film": {"formula": "TiAl", "space_group": "P4/mmm", "lattice_lengths_A": [2.806, 2.806, 4.061], "face": "(110)", "cells_in_the_ending": 1, "outer_planes_before_relaxing": "TiAl, TiAl at 2.0 Å", "on_the_relaxed_bare_face": "each element's outermost atom lies at a depth of 0.0 Å for Al and 0.0 Å for Ti", "note": "The lattice lengths are the unstrained crystal's, and the bare levels the strained film's.", "bare_work_function_eV": 4.18}, "fit": "3 cells of TiAl(110) on 2 of Ni₃Sn₄(001), with [1-10] along [010], in 49.0 Å² and 78 atoms; the film is strained by +1.8% and −0.4% in the plane and −0.6% along its normal", "values": {"work_of_separation_J_per_m2": 3.23, "shortest_distance_across_A": 2.56, "contact_potential_eV": -0.24}, "standard_errors": {}, "definitions": {"work_of_separation_J_per_m2": "The energy to part the interface into two relaxed slabs, with the film still strained.", "shortest_distance_across_A": "The shortest distance between an atom of the substrate and one of the film.", "contact_potential_eV": "The film's work function less the substrate's, on the bare faces that join."}, "search": ["the learned potential PET-MAD, with D3's dispersion, relaxed 32 placings, and has a work of separation of 3.45 J/m² for this one", "Ni₃Sn₄ ends, before relaxing and in one cell of its face, in NiSn, Sn at 0.7 Å, Ni at 1.7 Å, Sn at 2.6 Å", "TiAl ends, before relaxing and in one cell of its face, in TiAl, TiAl at 2.0 Å", "TiAl's (110) is (100) on the fcc-like axes that are often used for it"], "other_endings": [], "bonding": "shortest distance across 2.56 Å (Al–Ni, the film's atom first); contacts within 1.17 times their covalent radii and 0.7 Å of both atoms' shortest: Al–Ni 8.2 per nm² at 2.56–2.67 Å, Ti–Ni 8.2 per nm² at 2.56–2.68 Å, Al–Sn 8.2 per nm² at 2.75–2.94 Å, Ti–Sn 16.3 per nm² at 2.81–3.23 Å", "structure": {"cell_A": [[4.041, 0.0, 0.0], [0.0, 12.135, 0.0], [0.0, 0.0, 38.4]], "symbols": "Ni Sn Sn Ni Sn Sn Ni Ni Sn Sn Ni Sn Sn Ni Ni Sn Sn Ni Sn Sn Ni Ni Sn Sn Ni Sn Sn Ni Ni Sn Sn Ni Sn Sn Ni Ni Sn Sn Ni Sn Sn Ni Ti Al Ti Al Ti Al Ti Al Ti Al Ti Al Ti Al Ti Al Ti Al Ti Al Ti Al Ti Al Ti Al Ti Al Ti Al Ti Al Ti Al Ti Al", "substrate_atoms": 42, "positions_from_the_learned_potential_A": [[4.04, 0.56, 6.92], [2.02, 2.15, 6.84], [4.04, 5.04, 7.3], [4.04, 2.74, 8.35], [0.0, 0.36, 9.37], [2.02, 3.19, 9.89], [0.0, 4.87, 10.06], [2.02, 5.28, 11.69], [2.02, 0.92, 11.81], [0.0, 3.71, 12.44], [0.0, 1.36, 13.38], [2.02, 5.09, 14.32], [2.02, 1.81, 14.96], [0.0, 3.52, 15.07], [2.02, 3.87, 16.73], [0.0, 5.58, 16.75], [0.0, 2.34, 17.44], [0.0, 12.13, 18.37], [2.02, 3.82, 19.41], [2.02, 0.42, 19.76], [0.0, 2.19, 20.08], [2.02, 6.63, 6.92], [4.04, 8.22, 6.84], [2.02, 11.11, 7.3], [2.02, 8.8, 8.35], [2.02, 6.43, 9.37], [4.04, 9.26, 9.89], [2.02, 10.94, 10.06], [4.04, 11.34, 11.69], [0.0, 6.98, 11.81], [2.02, 9.78, 12.44], [2.02, 7.43, 13.38], [0.0, 11.15, 14.32], [4.04, 7.88, 14.96], [2.02, 9.58, 15.07], [0.0, 9.96, 16.77], [2.02, 11.66, 16.78], [2.02, 8.44, 17.47], [2.02, 6.08, 18.22], [0.0, 9.82, 19.46], [0.0, 6.42, 19.75], [2.02, 8.17, 20.15], [2.02, 8.21, 31.56], [0.0, 6.18, 31.56], [0.01, 8.21, 29.6], [2.03, 6.19, 29.64], [2.03, 8.21, 27.65], [0.0, 6.19, 27.65], [0.0, 8.22, 25.72], [2.02, 6.18, 25.71], [2.02, 8.21, 23.81], [0.0, 6.18, 23.75], [0.0, 8.24, 21.86], [2.02, 6.23, 21.87], [2.02, 4.16, 31.56], [0.0, 2.14, 31.56], [0.01, 4.16, 29.6], [2.03, 2.14, 29.64], [2.03, 4.16, 27.65], [0.0, 2.14, 27.65], [0.0, 4.16, 25.71], [2.02, 2.14, 25.68], [2.02, 4.17, 23.75], [0.0, 2.13, 23.71], [0.0, 4.17, 21.69], [2.02, 2.19, 21.85], [2.02, 0.12, 31.56], [0.0, 10.23, 31.56], [0.01, 0.12, 29.6], [2.03, 10.23, 29.64], [2.03, 0.12, 27.65], [0.0, 10.23, 27.65], [0.0, 0.12, 25.7], [2.02, 10.24, 25.71], [2.02, 0.1, 23.75], [0.0, 10.23, 23.74], [0.0, 0.05, 21.69], [2.02, 10.15, 21.78]], "relaxed_positions_A": [[4.04, 0.56, 6.92], [2.02, 2.15, 6.84], [4.04, 5.04, 7.3], [4.04, 2.74, 8.35], [0.0, 0.36, 9.37], [2.02, 3.19, 9.89], [0.0, 4.87, 10.06], [2.02, 5.28, 11.69], [2.02, 0.92, 11.81], [0.0, 3.71, 12.44], [0.0, 1.36, 13.38], [2.02, 5.09, 14.32], [2.02, 1.81, 14.96], [0.0, 3.52, 15.07], [2.02, 3.9, 16.75], [0.0, 5.6, 16.74], [0.0, 2.38, 17.47], [0.0, 12.12, 18.37], [2.02, 3.83, 19.45], [2.02, 0.38, 19.78], [0.0, 2.17, 20.1], [2.02, 6.63, 6.92], [4.04, 8.22, 6.84], [2.02, 11.11, 7.3], [2.02, 8.8, 8.35], [2.02, 6.43, 9.37], [4.04, 9.26, 9.89], [2.02, 10.94, 10.06], [4.04, 11.34, 11.69], [0.0, 6.98, 11.81], [2.02, 9.78, 12.44], [2.02, 7.43, 13.38], [0.0, 11.15, 14.32], [4.04, 7.88, 14.96], [2.02, 9.58, 15.07], [0.0, 9.98, 16.77], [2.02, 11.68, 16.76], [2.02, 8.48, 17.49], [2.02, 6.09, 18.23], [0.0, 9.82, 19.5], [0.0, 6.43, 19.77], [2.02, 8.18, 20.17], [2.02, 8.21, 31.63], [-0.0, 6.19, 31.64], [0.0, 8.21, 29.68], [2.02, 6.19, 29.72], [2.02, 8.21, 27.73], [0.0, 6.19, 27.73], [0.0, 8.22, 25.79], [2.02, 6.17, 25.77], [2.02, 8.22, 23.86], [0.0, 6.18, 23.8], [0.0, 8.23, 21.92], [2.02, 6.24, 21.9], [2.02, 4.16, 31.63], [-0.0, 2.14, 31.64], [0.0, 4.16, 29.68], [2.02, 2.14, 29.72], [2.02, 4.16, 27.73], [0.0, 2.14, 27.73], [0.0, 4.15, 25.77], [2.02, 2.14, 25.73], [2.02, 4.16, 23.78], [0.0, 2.13, 23.72], [0.0, 4.17, 21.7], [2.02, 2.19, 21.85], [2.02, 0.12, 31.63], [-0.0, 10.23, 31.64], [0.0, 0.12, 29.68], [2.02, 10.23, 29.72], [2.02, 0.12, 27.73], [0.0, 10.23, 27.73], [0.0, 0.13, 25.76], [2.02, 10.25, 25.76], [2.02, 0.11, 23.77], [0.0, 10.24, 23.78], [0.0, 0.04, 21.71], [2.02, 10.14, 21.81]], "largest_force_eV_per_A": 0.013}, "run_times": ["structure search with the learned potential PET-MAD and D3 (78 atoms): 104 s on 16 vCPUs (AMD EPYC).", "r²SCAN+rVV10 relaxation of a slab in our DFT code, 3 runs (36 to 78 atoms): 47 to 209 s each on 16 vCPUs (AMD EPYC).", "r²SCAN+rVV10 single point of a slab in our DFT code, 3 runs (36 to 78 atoms): 43 to 162 s each on 16 vCPUs (AMD EPYC)."]}